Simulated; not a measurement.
{"step": "Co(acac)2* → Co(CH3C(O)CHC(CH2)O)(acac)* + H*", "covered_by": "H*, 16 in the cell, or 10.2 a nm²", "abbreviations": {"acac": "acetylacetonate, C5H7O2"}, "face": "CoSi(100)", "about": "Part of a network of reactions for the thermal atomic layer deposition of CoSi on itself. The slab was cut from the crystal at rev-vdW-DF2's lattice (a = 4.419 Å), and is 7.5 Å thick, with its lowest 50% of atoms held and Co and Si outermost. In rev-vdW-DF2 it had the lowest surface energy, by only 1 to 3%, of 29 endings of 6 low-index faces that aren't polar, each in its smallest cell, at chemical potentials midway between those of the film's equilibria with its two neighbouring solids. In rev-vdW-DF2's tests of this slab with Cl, CO and an adatom, a finer k-mesh than the energies' moved an energy of adsorption by up to 0.008 eV (0.5%), a wider cell (where the site was the same) by 0.005 eV (0.3%), and more held layers by 0.01 eV (0.7%), where the percentages are of those energies' mean size. The clean slab has no moment in rev-vdW-DF2, but r²SCAN+rVV10 has a magnetic state that is 20 meV an atom lower, which isn't used.", "method": "Plane-wave PAW DFT in our DFT code. rev-vdW-DF2 made the structures and vibrations, from starts that learned potentials proposed, and r²SCAN+rVV10, optB88-vdW and RPBE are single points on those structures. optB88-vdW is close kin to rev-vdW-DF2, so their agreement shows little. RPBE has no dispersion, so it binds large fragments too weakly, to the slab and to each other. A star marks what is adsorbed. Energies are electronic, with no zero-point energy unless they say so. PET-MAD ran with D3 dispersion. The slab is Co64Si64, with its lowest 64 atoms held, in a cell of 1.56 nm² by 25 Å, with a dipole correction. Its k-mesh is 2×2 shifted for structures and 2×2 shifted for energies, which are extrapolated from a Gaussian smearing of 0.2 eV. Each energy had a search for lower electronic states. rev-vdW-DF2's also tested for a magnet, and the other methods have spin only where it found one. In a bond or a structure the slab's atoms are marked (s) and the layer's (l), and z is from the slab's highest atom under the layer alone. Atoms count as bonded within 1.22 times the sum of their covalent radii plus 0.1 Å, and hollows of different stacking aren't told apart. Wavenumbers are with the slab held still, so by the reduced mass the stretch of a bond to one of its atoms is too low, by up to about half where that atom is much the lighter. The layer is held still too, so the stretch of a heavy atom's bond to one of its light atoms can be several times too low. The layer's copies are spectators, and whatever the equation names is added to them. Every structure has that same count, which stay whole on the slab but are arranged anew, and its energy is taken against the layer alone, as its own search arranged it, which needn't be the lowest way. What is added can squeeze the spectators into the rest of a small cell, which can cost more than on a wide face at this coverage. Only a metal atom that is added, bare or in a complex, may bond to spectators, and not if one of its ligands is their like. Any other bond to one counts as another species, and so as another step. Whether such a layer would form, or last at a process's temperature, isn't tested here. Each reactant and product is at its lowest found, in a cell of its own with the whole layer. But Co(acac)2* was sought by landing the free molecule, so a lower form may lie behind a barrier. A path may pass through such a form, and the values still count from the given one.", "the_layer_alone_in_rev-vdW-DF2": {"copies_by_their_bonds": {"H to 1 Co": 8, "H to 1 Co and 1 Si": 8}}, "search": "The learned potential PET-MAD began 18 scans and 40 guesses with the bonds half made, tried tops in 64 further arrangements of the spectators, and refined the lowest. DFT tried 3 of its lowest paths, and a lower one may exist. Moves between sites, of the spectators too, are taken to be faster than the step.", "known_errors": ["Against 15 barriers of small molecules on Ru, Rh, Ir and NiAl, derived from measurements (three are those of functionals that match molecular beams, one of them RPBE), the mean absolute error was 0.41 eV (46% of the mean size) in rev-vdW-DF2, 0.50 (55%) in r²SCAN+rVV10, 0.35 (39%) in optB88-vdW and 0.16 (18%) in RPBE. On average rev-vdW-DF2 put the 7 from the gas 0.56 eV (77%) too low, the 5 splittings on the surface 0.29 eV (31%) too low and the 3 recombinations 0.28 eV (22%) too high. In rev-vdW-DF2, 29 differences between them of over 0.2 eV (0.87 on average) were 58% off, and 86% had the right sign. So rev-vdW-DF2 missed our pass mark (0.2 eV and 25%, with differences under 50% off and 85% right in sign). RPBE met it. Trends between faces are barely tested. No measured case had a halogen, a precursor or a large ligand, or was on Mo or a silicide.", "In all 26 whole reactions that were checked against tabulated enthalpies (of metal halides, carbonyls and RuO₄), all four methods put the way from the gaseous precursor to the film too far uphill, by a mean 1.6 to 1.9 eV a molecule (47% to 57% of the mean size). Their spread doesn't show this error, and how it's shared among the steps is unknown.", "That check is of clean faces. Among spectators only two values were checked, water's binding among O on Ru and CO's barrier to burning among O on Rh (with 0.44 of a layer, against the measured 0.5), and the mean absolute error was 0.18 eV (20% of the mean size) in rev-vdW-DF2, 0.33 (37%) in r²SCAN+rVV10, 0.18 (21%) in optB88-vdW and 0.27 (30%) in RPBE. These are too few for a pass.", "A lower arrangement may exist. A fragment that is no step's reactant has seldom had such a start.", "Of 161 random states and tops on covered faces, a search twice as long from another seed found one lower by over 0.1 eV for 29 (18%), by 1.12 eV at most, and only a higher one for 25. It found one for 1 of the 2 that had none.", "In 14 random cases with no spin in the narrower cells, VASP's r²SCAN+rVV10 gave the saddles' heights over their two ends within 0.008 eV of this program's on average (1.0% of their mean size), and 0.04 eV at worst."], "outcome": "The top is a saddle that was converged on DFT's forces, with a negative curvature along its mode. DFT relaxations from its two sides gave the structures before and after it. Those could stop at 0.05 eV/Å, so either may be a shelf and no true minimum.", "top_above_the_reactants_eV": {"covered": {"rev-vdW-DF2": 1.33, "r²SCAN+rVV10": 1.4, "optB88-vdW": 1.49, "RPBE": 1.73, "range": "0.40 eV, 27% of their mean size (0.16 eV without RPBE)"}, "clean": {"rev-vdW-DF2": 0.61, "r²SCAN+rVV10": 0.55, "optB88-vdW": 0.72, "RPBE": 0.86}}, "top_above_the_free_molecule_eV": {"covered": {"rev-vdW-DF2": -0.34, "r²SCAN+rVV10": -0.08, "optB88-vdW": -0.27, "RPBE": 2.9, "range": "3.24 eV, 361% of their mean size (0.26 eV without RPBE)", "signs": "differ, but only by RPBE's"}, "clean": {"rev-vdW-DF2": -2.29, "r²SCAN+rVV10": -2.26, "optB88-vdW": -2.31, "RPBE": 0.64}}, "rise_of_the_top_from_the_clean_face_eV": {"rev-vdW-DF2": 1.95, "r²SCAN+rVV10": 2.18, "optB88-vdW": 2.05, "RPBE": 2.27, "range": "0.32 eV, 15% of their mean size (0.23 eV without RPBE)", "signs": "agree"}, "entrance": "PET-MAD pressed the molecule through the layer onto the slab and lifted it off in several ways, and DFT relaxed only the highest point of the lowest one or two, with the height of its centre held and springs that keep its bonds from stretching far, which can raise it. A point whose layer then moved by over 0.8 Å is passed over, so the easiest way in may be lower. It lay 3.1 Å from the slab, and at -0.43 eV against the free molecule in rev-vdW-DF2. So no clear barrier over the gas was seen, but the potential may hide one further in. The layer moved by up to 0.3 Å in that relaxation, so a point further in may lie higher.", "rates": {"about": "By transition-state theory, at kT/h over the highest in free energy of the top and the two sides, with no tunnelling, diffusion or count of equivalent paths. Where two fragments meet, a constant is per site, and is to be multiplied by both coverages. The adsorbate's atoms vibrate harmonically on a rigid slab, with imaginary modes and those under 50 cm⁻¹ raised to that, which understates the entropy of what is loosely bound. They leave out the layer's own vibrations and the entropy of its arrangements. The products apart have no energy here, so no rise to them is counted.", "°C": [200, 300, 400], "forward": {"rev-vdW-DF2_zero_point_change_to_the_top_eV": -0.17, "rev-vdW-DF2_prefactor_over_the_top_at_300_°C_per_s": "4.2e+11", "log10_rate_constant_per_s": {"rev-vdW-DF2": [-0.7, 1.5, 3.0], "r²SCAN+rVV10": [-1.5, 0.8, 2.5], "optB88-vdW": [-2.5, 0.0, 1.8], "RPBE": [-5.0, -2.1, 0.0], "range": [4.3, 3.6, 3.0], "range_without_RPBE": [1.8, 1.5, 1.2]}}, "from_the_gas": {"about": "Of an ideal gas that is trapped at every collision, and then either leaves or takes this step, on 15 sites a nm². It assumes a free way to where the path begins, which may be a ready hole in the layer, so the real chance may be orders of magnitude lower.", "collisions_per_site_and_s_at_10_Pa": [5000.0, 4600.0, 4200.0], "log10_chance_per_collision_if_the_way_in_is_free": {"rev-vdW-DF2": [-4.0, -4.7, -5.2], "r²SCAN+rVV10": [-6.7, -7.0, -7.1], "optB88-vdW": [-4.7, -5.3, -5.7], "RPBE": [-38.5, -33.2, -29.5], "range": [34.5, 28.5, 24.3], "range_without_RPBE": [2.7, 2.3, 1.9]}}}, "in_rev-vdW-DF2": {"apart": {"Co(acac)2*": "Co to 1 Si; O to 1 Co; C to 1 Co", "H*": "H to 1 Co"}, "along_the_path": {"before": {"eV_against_the_top_on_the_structures_mesh": -1.14, "parting_C11–H14_Å": 1.11, "bonded": "Co to 1 Si; O to 1 Co; C to 1 Co"}, "top": {"eV_against_the_top_on_the_structures_mesh": 0.0, "parting_C11–H14_Å": 1.78, "bonded": "Co to 1 Co and 1 Si; H to 1 Co; O to 1 Co; C to 1 Co"}, "after": {"eV_against_the_top_on_the_structures_mesh": -0.22, "parting_C11–H14_Å": 2.52, "bonded": "Co to 1 Co and 1 Si; C to 1 Si; H to 1 Co and 1 Si; O to 1 Co; C to 1 Co"}}, "at_the_top": {"bonds_to_the_slab_Å": {"Co1–Si(s)": [2.33], "Co1–Co(s)": [2.72], "H14–Co(s)": [1.65], "O15–Co(s)": [2.02], "C22–Co(s)": [2.19]}, "own_bonds_Å": {"C2–C6": 1.51, "Co1–O7": 1.88, "C6–O7": 1.28, "C6–C8": 1.41, "C8–C10": 1.43, "C10–C11": 1.39, "Co1–O15": 1.88, "C10–O15": 1.35, "C16–C20": 1.5, "Co1–O21": 1.88, "C20–O21": 1.27, "C20–C22": 1.45, "C22–C24": 1.44, "C24–C25": 1.5, "Co1–O29": 1.88, "C24–O29": 1.27}, "bader_charge_e": -0.52, "bader_charges_e": {"Co1": 0.9, "C2": 0.01, "C6": 0.75, "O7": -1.08, "C8": -0.12, "C10": 0.57, "C11": -0.09, "O15": -1.07, "C16": 0.01, "C20": 0.79, "O21": -1.08, "C22": -0.14, "C24": 0.77, "C25": 0.02, "O29": -1.08}, "work_function_eV": {"the_layer_alone": 4.95, "with_it": 4.03}, "wavenumbers_cm-1": "455i 67 71 74 107 112 129 134 139 140 158 171 186 195 212 229 242 255 272 287 304 327 348 360 397 422 452 471 485 525 558 573 589 617 634 658 684 688 741 819 855 866 907 909 949 953 979 982 990 991 996 1000 1007 1011 1167 1171 1242 1296 1322 1335 1339 1344 1385 1399 1402 1410 1413 1421 1423 1431 1455 1477 1518 1522 2932 2935 2938 2986 2989 3004 3031 3048 3055 3055 3061 3089 3150", "to_the_nearest_spectators_Å": ["H4–H(l) 2.21", "H26–H(l) 2.23", "H27–H(l) 2.23"], "structure_Å": "Co1 0.00 0.00 2.19; C2 -3.99 0.42 3.35; H3 -4.07 0.75 4.40; H4 -4.12 -0.67 3.31; H5 -4.80 0.91 2.79; C6 -2.65 0.80 2.80; O7 -1.84 -0.17 2.53; C8 -2.35 2.17 2.66; H9 -3.08 2.88 3.06; C10 -1.03 2.67 2.45; C11 -0.69 4.02 2.54; H12 0.36 4.29 2.50; H13 -1.41 4.72 2.96; H14 -0.93 4.27 0.79; O15 -0.10 1.86 1.91; C16 1.18 -3.89 3.18; H17 1.75 -3.94 4.12; H18 1.66 -4.57 2.46; H19 0.14 -4.21 3.36; C20 1.22 -2.48 2.67; O21 0.15 -1.80 2.72; C22 2.50 -1.94 2.25; H23 3.33 -2.60 2.50; C24 2.72 -0.56 2.59; C25 4.04 -0.16 3.19; H26 4.24 0.91 3.02; H27 4.87 -0.77 2.79; H28 3.99 -0.33 4.27; O29 1.81 0.32 2.58; Si(s) 0.46 -0.69 0.02; Co(s) -0.50 1.47 -0.04; Co(s) -1.20 4.04 -0.82; Co(s) 2.67 -1.78 0.08; H(l) -4.44 -1.09 1.17; H(l) 4.87 1.97 1.16; H(l) 5.92 0.19 1.07"}}, "notes": ["Each method takes the free molecule at its own lowest spin, with 1 unpaired electron in rev-vdW-DF2, but 3 in r²SCAN+rVV10. On the surface they all began from rev-vdW-DF2's spin, so one that favours another may bind it too weakly, by up to several tenths of an eV.", "In RPBE the reactant lies above the free molecule at this structure, so barriers and rates from that state mean little there."], "run_times": ["a search for a fragment's layers with the learned potential PET-MAD (165 atoms): 6,448 s on 16 vCPUs (Intel Xeon).", "anneals by molecular dynamics, and relaxations with a learned potential, and not DFT (144 atoms): 47 s on one shared H100.", "relaxations with a learned potential, and not DFT (144 atoms): 1 s on one shared H100.", "rev-vdW-DF2 relaxation of a slab in our DFT code, 4 runs (144 atoms): 123 to 362 s each on 16 vCPUs (AMD EPYC, Intel Xeon).", "rev-vdW-DF2 single point on a slab in our DFT code, with a search for lower electronic states, 4 runs (144 to 173 atoms): 69 to 3,950 s each on 16 vCPUs (AMD EPYC, Intel Xeon).", "a search for a fragment's poses with the learned potential PET-MAD (157 atoms): 4,146 s on 16 vCPUs (AMD EPYC).", "a search for a step's saddles with the learned potential PET-MAD, 2 runs (157 to 173 atoms): 3,373 to 3,398 s each on 16 vCPUs (AMD EPYC).", "a search for a fragment's poses among spectators with the learned potential PET-MAD (173 atoms): 4,071 s on 16 vCPUs (Intel Xeon).", "rev-vdW-DF2 search for a saddle and its ends in our DFT code, with the learned potential PET-MAD choosing the steps (173 atoms): 7,108 s on 16 vCPUs (Intel Xeon).", "r²SCAN+rVV10 single point on a slab in our DFT code, with a search for lower electronic states, 2 runs (144 to 173 atoms): 339 to 356 s each on 16 vCPUs (Intel Xeon).", "optB88-vdW single point on a slab in our DFT code, with a search for lower electronic states, 2 runs (144 to 173 atoms): 48 to 94 s each on 16 vCPUs (AMD EPYC, Intel Xeon).", "RPBE single point on a slab in our DFT code, with a search for lower electronic states, 2 runs (144 to 173 atoms): 45 to 84 s each on 16 vCPUs (AMD EPYC, Intel Xeon).", "rev-vdW-DF2 force constants of an adsorbate by finite differences in our DFT code, 5 runs (173 atoms): 1,156 to 4,005 s each on 16 vCPUs (Intel Xeon)."]}